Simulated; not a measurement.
{"formula": "Ti2ZnSb3", "space_group": "P-4m2", "property": "magnetic moments under pressure", "method": {"name": "r²SCAN, from cells of slightly less and more volume with the shape and atoms relaxed, at 0 K", "program": "dft", "known_error": "In our tests of r²SCAN on three strongly magnetic metals, the net moment's fall with pressure was within 12% of the measured one in two of them, but three times too small in YFe₂, and in 29 crystals whose d ln m/d ln V was 1 or more, another meta-GGA found no magnetic order in half, and typically differed by a factor of two in the rest."}, "notes": ["The values leave out spin–orbit coupling."], "caution": "The crystal's structure or ground state is in some doubt; see the notes after the results.", "values": {"log_moment_slope_with_log_volume": 11.6, "hydrostatic_bulk_modulus_GPa": 93.1}, "structure": {"cell": {"a": 3.826, "c": 8.281}, "sites": [["Ti", "2g", 0, 0.5, 0.2637], ["Zn", "1a", 0, 0, 0], ["Sb", "1b", 0.5, 0.5, 0], ["Sb", "2g", 0, 0.5, 0.6248]], "relaxed_in": "r²SCAN", "starting_structure": "a calculated one, made by putting other elements into a structure from the Materials Project or the Crystallography Open Database and relaxing it with the learned potential PET-OMat"}, "ground_state": {"method": "r²SCAN", "program": "dft", "energy_above_hull_meV_per_atom": 41, "magnetic_order": "antiferromagnetic", "kind_of_order_is_decided_in_this_method": false}, "notes_on_the_results": {"notes": ["With 2% less and more volume (steps of 0.02 in ln V), and the shape and atoms relaxed, in the same magnetic order, the pressure changes by +1.95 and −1.78 GPa, which is a bulk modulus of 93.1 GPa. Each 1% of volume changes a by 0.33% and c by 0.35%.", "The integral of the spin density's size, which is 0.09 μB per atom, changes by −23.98% when squeezed and by +22.44% when stretched, so d ln m/d ln V is 11.60.", "The remaining notes are on the crystal's structure and ground state.", "The magnetic order is undecided, since the lowest states are too close to rank with confidence. DFT often gives a metal weak moments that the real one lacks, so this one's may not be real."]}, "run_times": {"this_property": ["r²SCAN relaxation in a fixed cell, 6 runs (12 atoms, 400 k-points, spin-polarised): from 60 s (1 step) to 4.0 min (3 steps) on 16 vCPUs (Intel Xeon), summing to 12 min."]}}